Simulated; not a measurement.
{"formula": "LaCuSe2", "space_group": "P2_1/c", "property": "electronic permittivity and Born charges", "method": {"name": "HSE06 perturbation theory, with the ions held, on the structure from r²SCAN", "program": "dft", "known_error": "In our tests of HSE06 on 19 crystals without moments, the electronic permittivity was typically 2% from the measured one, and at worst 35% too low."}, "notes": ["Those differ slightly, which adds to the error of any difference between the runs, and can by itself fail a check.", "The indices and the reflectance, at normal incidence, hold well below the gap and above the vibrations, and the polarisability is by Clausius and Mossotti's relation. A single permittivity is a mean over directions, and the single index and the reflectance follow from the mean electronic permittivity. The principal indices are listed lowest first, and the birefringence is their spread.", "Tensors have x along a and y in the plane of a and b, and a Born tensor is that of the atom at its site's listed position, with a row for each direction of the field. An element's sites are numbered in the structure's order.", "The structure's stability wasn't tested in HSE06.", "The remaining notes are on the crystal's structure and ground state.", "r²SCAN puts Cu's and Ag's filled d levels too high, so such a compound's gap is typically 0.6 to 1.1 eV too narrow, and can close."], "caution": "Some of these results are doubtful; see the notes after them.", "values": {"electronic_permittivity": 8.28, "refractive_index": 2.88, "principal_refractive_indices": [2.8, 2.916, 2.917], "birefringence": 0.117, "reflectance_below_the_gap": 0.235, "electronic_polarisability_Å3_per_formula_unit": 15.8, "electronic_permittivity_tensor": [[7.84, 0, -0.01], [0, 8.51, 0], [-0.01, 0, 8.51]], "born_charges_e": [{"site": "La", "mean": 4.29, "tensor": [[4.16, -0.08, 0.06], [-0.2, 4.7, 0.01], [0.1, 0.26, 4.02]]}, {"site": "Cu", "mean": 0.9, "tensor": [[0.68, 0, 0], [0.06, 0.88, 0.21], [0, 0.12, 1.13]]}, {"site": "Se1", "mean": -2.61, "tensor": [[-2.49, 0.1, 0.11], [0.07, -2.9, 0.25], [0.02, 0.39, -2.44]]}, {"site": "Se2", "mean": -2.58, "tensor": [[-2.34, 0.52, -0.18], [0.67, -2.68, 0.08], [-0.12, 0.03, -2.72]]}]}, "structure": {"cell": {"a": 6.853, "b": 7.596, "c": 7.24, "beta": 97.26}, "sites": [["La", "4e", 0.191, 0.0503, 0.2999], ["Cu", "4e", 0.4314, 0.6571, 0.452], ["Se", "4e", 0.0901, 0.7249, 0.4985], ["Se", "4e", 0.4088, 0.1144, 0.7229]], "relaxed_in": "r²SCAN", "starting_structure": "a measured one from the Crystallography Open Database"}, "ground_state": {"method": "r²SCAN", "program": "dft", "energy_above_hull_meV_per_atom": 0, "magnetic_order": "none"}, "notes_on_the_results": {"notes": ["The field's first k-mesh was too coarse, so HSE06's response is from a finer one.", "Where the gap without exact exchange is narrow or closed, as it is here, HSE06's electronic permittivity can be far off."]}, "run_times": {"this_property": ["HSE06 single point (16 atoms, 24 k-points): 40 s on 16 vCPUs (AMD EPYC).", "HSE06 DFPT permittivity and Born charges with their ground state (16 atoms, 24 k-points): 26 min on 32 vCPUs (AMD EPYC).", "r²SCAN DFPT permittivity and Born charges with their ground state (16 atoms, 24 k-points): 4.4 min on 16 vCPUs (AMD EPYC).", "r²SCAN DFPT permittivity and Born charges with their ground state (16 atoms, 60 k-points, further k-points of its own for the field's response): 2.5 min on 16 vCPUs (AMD EPYC).", "HSE06 DFPT permittivity and Born charges with their ground state (16 atoms, 90 k-points, further k-points of its own for the field's response): 11 min on 32 vCPUs (AMD EPYC).", "Together these used 21 vCPU-hours."]}}